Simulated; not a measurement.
{"formula": "C12H8MnN8", "space_group": "P2_1", "property": "orbital make-up of the electronic states", "method": {"name": "r²SCAN+rVV10, with Löwdin's projections of the states", "program": "our DFT code", "known_error": "In our tests on 61 crystals, our DFT code and VASP agreed within 0.05 eV on a centre and 1 point on a share nine times in ten, but another choice of orbitals often changes a share by 10 to 60% of itself, and typically moves a centre by 0.1 eV, or by 0.3 for an early metal's d and 0.7 for a metal's p."}, "notes": ["Our DFT code projects the states on free atoms' orbitals, made orthogonal by Löwdin's method, and our own script averages over energy, so counts and shares are approximate.", "A shell's centre is the mean energy of the middle 80% of its filled states, over all its element's atoms, and its marks are the means around their 10% and 90% points. Its count includes its share of the bonds, so a formally empty shell has one too.", "What a shell has below the lowest energy that is counted, as in the 2s bands of N, O and F, is left out, so its count can be short.", "Energies are from the valence-band top, and states are counted down to −12 eV. A shell may have gaps between its marks, so its centre is a mean and needn't be a level. Weight in a distant band can pull a mark far out, and the centre too.", "The shares of the highest filled and the lowest empty state are means over any states that are degenerate with them. Those within 0.3 eV can differ, since a flatter band nearby can outweigh that state.", "The rest of the states lies in shells that aren't named, such as most elements' outer s, or in no orbital, as between the atoms. Most metals' empty p shells aren't projected on, so their neighbours' counts and shares take in part of that weight.", "The remaining notes are on the crystal's structure and ground state.", "r²SCAN makes azides too stable beside N₂. So an azide can seem stable though the real one would release energy by giving off N₂.", "Without a U, the gap in r²SCAN+rVV10 of a compound with moments on an open d shell can be several times too narrow.", "r²SCAN+rVV10 can choose the wrong magnetic order, or give one to a crystal that really has none."], "structure": {"cell": {"a": 8.477, "b": 6.521, "c": 11.744, "beta": 111.3}, "sites": [["Mn", "2a", 0.2098, -0.003, 0.0222], ["C", "2a", 0.0094, 0.1341, 0.7673], ["C", "2a", 0.0959, 0.9554, 0.7445], ["C", "2a", 0.1057, 0.9123, 0.6312], ["C", "2a", 0.1282, 0.9022, 0.2449], ["C", "2a", 0.1883, 0.7352, 0.618], ["C", "2a", 0.2258, 0.0896, 0.2834], ["C", "2a", 0.2391, 0.6578, 0.827], ["C", "2a", 0.2537, 0.6035, 0.7169], ["C", "2a", 0.2775, 0.1661, 0.4021], ["C", "2a", 0.3435, 0.365, 0.2198], ["C", "2a", 0.3646, 0.3509, 0.4279], ["C", "2a", 0.3964, 0.4538, 0.335], ["N", "2a", 0.0086, 0.1679, 0.8801], ["N", "2a", 0.0751, 0.777, 0.3143], ["N", "2a", 0.0791, 0.8416, 0.1276], ["N", "2a", 0.1654, 0.8311, 0.842], ["N", "2a", 0.2614, 0.1867, 0.1943], ["N", "2a", 0.3817, 0.2097, 0.9818], ["N", "2a", 0.425, 0.7921, 0.1122], ["N", "2a", 0.4772, 0.2485, 0.9339], ["H", "2a", 0.0479, 1.0157, 0.5553], ["H", "2a", 0.1977, 0.7025, 0.5301], ["H", "2a", 0.2479, 0.0812, 0.471], ["H", "2a", 0.2865, 0.5587, 0.9063], ["H", "2a", 0.317, 0.4618, 0.7111], ["H", "2a", 0.3675, 0.4388, 0.1451], ["H", "2a", 0.4065, 0.4152, 0.5194], ["H", "2a", 0.46, 0.6008, 0.3494]], "relaxed_in": "r²SCAN+rVV10", "starting_structure": "a measured one from the Crystallography Open Database"}, "values": {"filled_shells": {"Mn 3d": {"electrons_per_atom": 5.2, "centre_eV": -1.89, "lower_mark_eV": -4.7, "upper_mark_eV": 0.0}, "C 2p": {"electrons_per_atom": 2.4, "centre_eV": -5.91, "lower_mark_eV": -9.3, "upper_mark_eV": -2.6}, "N 2p": {"electrons_per_atom": 3.3, "centre_eV": -5.14, "lower_mark_eV": -8.9, "upper_mark_eV": -1.6}, "H 1s": {"electrons_per_atom": 0.6, "centre_eV": -6.87, "lower_mark_eV": -9.5, "upper_mark_eV": -4.5}}, "shares_within_0.3_eV_of_the_valence_band_top_percent": {"Mn 3d": 56, "N 2p": 30, "C 2p": 4, "H 1s": 1, "the rest": 10}, "shares_within_0.3_eV_of_the_conduction_band_bottom_percent": {"C 2p": 57, "N 2p": 34, "Mn 3d": 4, "the rest": 5}, "shares_of_the_highest_filled_state_percent": {"Mn 3d": 54, "N 2p": 33, "C 2p": 3, "the rest": 9}, "shares_of_the_lowest_empty_state_percent": {"C 2p": 53, "N 2p": 36, "Mn 3d": 7, "the rest": 5}}, "ground_state": {"method": "r²SCAN+rVV10", "program": "our DFT code", "energy_above_hull_meV_per_atom": 234, "magnetic_order": "antiferromagnetic"}, "notes_on_the_results": {"notes": ["The remaining notes are on the crystal's structure and ground state.", "Its volume ends 5% smaller than in the measured structure from which it began. The calculation leaves out thermal and zero-point expansion."]}, "run_times": {"this_property": ["Our DFT code, r²SCAN+rVV10 single point with density of states (58 atoms, 48 k-points, 315-point k-mesh for the density of states, spin-polarised): 16 min on 16 vCPUs (AMD EPYC)."]}}